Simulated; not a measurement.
{"reaction": "In(mmp)3 → In(mmp)2 + mmp", "what": "Loss of mmp from tris(1-methoxy-2-methyl-2-propoxo)indium as a radical, in the gas", "ligands": {"mmp": "1-methoxy-2-methyl-2-propoxo"}, "about": "Each species is calculated as one uncharged molecule in vacuum, in its lowest form found, whatever its form in a real solid, liquid or vapour. Molecules are chosen to fill series, and some have never been made.", "series": ["Loss of mmp from M(mmp)3 as a radical, in the gas", "Loss of X from InX3 as a radical, in the gas"], "method": {"program": "The DFT code, in Gaussian basis sets, with all electrons and scalar relativity (X2C).", "structures": "Shapes, conformers and spins were searched with the learned potential OrbMol-v2. The lowest few of each spin were then relaxed in PBE0-D3(BJ), which also gave the harmonic vibrations. That used x2c-TZVPPall on C and H, and the energies' basis on other atoms.", "energies": "Single points on those structures, each with a search for lower electronic states, in x2c-TZVPPall (quadruple zeta from K on) with added diffuse functions, and with no counterpoise correction. Open shells are unrestricted, and so is a singlet where that lowers it. Each species has the spin that is lowest in ωB97M-V, which is the main method. ωB97M(2) is a double hybrid.", "thermal_terms": "An ideal gas at 1 bar, of rigid rotors with PBE0-D3(BJ)'s unscaled harmonic vibrations. The entropy of modes under about 100 cm⁻¹ is damped by Grimme's formula. Only one conformer counts, so entropies and free energies of floppy molecules are rough. All the methods share these terms, and the spin–orbit shift.", "charges_and_bond_orders": "Intrinsic charges and spin populations come from the DFT code's own form of intrinsic atomic orbitals, and bond orders are Wiberg–Mayer indices in similar orbitals.", "spin_orbit_coupling": "Its shift is that of self-consistent two-component PBE0, in a triple-zeta basis with spin–orbit core potentials on heavy atoms. A light degenerate radical has its first-order lowering instead, and a free F, Cl or Br atom has its hydride's shift plus that lowering (an atom's from the DFT code's built-in PBE atom)."}, "check_against_measurements": "This reaction counts as unchecked, as the check had too few cases like it. On 36 measured main-group bond enthalpies (nearly all to H, halogens or alkyls, and none of them to Ga or In), ωB97M-V is off by a mean of 10 kJ/mol (3.1%), and passes the marks that were set beforehand.", "check_of_the_search": "Of 139 random reactions that were searched again, with 2.5 times the effort and other random starts, 0 of 263 species and 2 of 32 saddles came out over 4 kJ/mol lower. The largest fall in a barrier was 41 kJ/mol (13%). The reaction enthalpies moved by a mean of 0.1 kJ/mol (0.04%). That leaves out 1 whose repeat hadn't ended.", "products_less_reactants": {"enthalpy_at_298_K_kJ_per_mol": {"ωB97M-V": 368.3, "PBE0-D3(BJ)": 335.2, "r²SCAN-D4": 328.7, "ωB97M(2)": 372.4}, "agreement": "The 4 values agree on its sign. They span 44 kJ/mol, or 12% of ωB97M-V's.", "its_parts_kJ_per_mol": {"ωB97M-V electronic energy": 379.0, "spin–orbit shift": -0.1, "PBE0-D3(BJ) zero-point energy": -11.5, "heating to 298 K": 0.9}, "PBE0-D3(BJ)_entropy_at_298_K_J_per_mol_K": 229, "ωB97M-V_Gibbs_energy_at_1_bar_kJ_per_mol": {"298 K": 300, "500 K": 252, "700 K": 204}, "D3(BJ)_dispersion's_part_of_PBE0's_value_kJ_per_mol": 28.5}, "the_broken_bond_in_PBE0-D3(BJ)": {"ligand": "mmp", "binds": "by 2 of its 2 possible donor atoms", "distances_Å": {"In–O": [2.019, 2.504]}, "sum_of_those_bonds'_orders": 0.83, "ligand's_intrinsic_charge_e": -0.41, "ligand's_Bader_charge_e": -0.65, "electronic_energy_to_part_the_unrelaxed_fragments_kJ_per_mol": 363, "their_relaxation_afterwards_kJ_per_mol": {"the rest": 0, "the ligand": -18}}, "ceilings_on_the_rate": {"method": "A rough ceiling, as no path was searched: the equilibrium constant, times the rate at which the two products would rejoin if every collision of hard spheres 5 Å across did so, and at most kT/h. A barrier to rejoining, a change of spin or the need to line up makes the real rate lower, perhaps by powers of ten. It's the forward rate alone, in the high-pressure limit, so a small molecule at a reactor's pressure can be far slower, and a surface far faster. The rates aren't checked against measurements, and an error of 10 kJ/mol changes one 8-fold at 300 °C. The methods share their entropies, whose error can be tenfold too, and isn't in the spread.", "200 °C": {"log10_of_the_rate_per_s": {"ωB97M-V": -18.9, "PBE0-D3(BJ)": -15.2, "r²SCAN-D4": -14.5, "ωB97M(2)": -19.3}, "spread_across_methods_in_powers_of_ten": 4.8, "in_ωB97M-V": {"set_by": "the products' parting", "ΔH_kJ_per_mol": 367, "log10_of_the_prefactor_of_exp(−ΔH/RT)_per_s": 21.6}}, "300 °C": {"log10_of_the_rate_per_s": {"ωB97M-V": -11.7, "PBE0-D3(BJ)": -8.7, "r²SCAN-D4": -8.1, "ωB97M(2)": -12.1}, "spread_across_methods_in_powers_of_ten": 4.0, "in_ωB97M-V": {"set_by": "the products' parting", "ΔH_kJ_per_mol": 366, "log10_of_the_prefactor_of_exp(−ΔH/RT)_per_s": 21.6}}, "400 °C": {"log10_of_the_rate_per_s": {"ωB97M-V": -6.8, "PBE0-D3(BJ)": -4.2, "r²SCAN-D4": -3.7, "ωB97M(2)": -7.1}, "spread_across_methods_in_powers_of_ten": 3.4, "in_ωB97M-V": {"set_by": "the products' parting", "ΔH_kJ_per_mol": 364, "log10_of_the_prefactor_of_exp(−ΔH/RT)_per_s": 21.5}}}, "species": [{"species": "In(mmp)3", "name": "tris(1-methoxy-2-methyl-2-propoxo)indium", "formula": "C15H33InO6", "spin": "singlet", "starts_relaxed": {"by the learned potential": 32, "by DFT, until clearly higher": 4}, "in_PBE0-D3(BJ)": {"bonds_to_the_centre": [{"ligand": "mmp", "count": 1, "binds": "by 2 of its 2 possible donor atoms", "distances_Å": {"In–O": [2.05, 2.372]}, "sum_of_those_bonds'_orders": 0.82, "ligand's_intrinsic_charge_e": -0.41}, {"ligand": "mmp", "count": 1, "binds": "by 2 of its 2 possible donor atoms", "distances_Å": {"In–O": [2.019, 2.504]}, "sum_of_those_bonds'_orders": 0.83, "ligand's_intrinsic_charge_e": -0.41}, {"ligand": "mmp", "count": 1, "binds": "by 2 of its 2 possible donor atoms", "distances_Å": {"In–O": [2.04, 2.343]}, "sum_of_those_bonds'_orders": 0.83, "ligand's_intrinsic_charge_e": -0.41}], "angles_degrees": {"O–In–O": [73, 76, 77, 81, 82, 85, 90, 92, 106, 108, 112, 120, 143, 152, 156]}, "centre's_charge_e": {"intrinsic": 1.23, "Bader": 1.96}, "dipole_moment_D": 2.55, "highest_filled_level_eV": -6.45, "orbital_gap_eV": 6.17, "zero_point_energy_kJ_per_mol": 1253.3, "entropy_at_298_K_J_per_mol_K": 757, "strongest_harmonic_infrared_bands_[cm⁻¹,km/mol]": [[1004, 352], [1142, 191], [1157, 149], [1211, 248], [3044, 153]], "atoms_Å": "In 0.000 0.000 0.000; O 0.560 -0.945 -1.731; C -0.014 -0.501 -2.917; C 0.046 -1.624 -3.943; C 0.721 0.732 -3.444; C -1.487 -0.172 -2.677; O -1.581 0.757 -1.598; C -2.918 1.015 -1.216; H -0.415 -1.339 -4.893; H -0.458 -2.512 -3.557; H 1.090 -1.880 -4.130; H 0.667 1.551 -2.726; H 1.773 0.482 -3.586; H 0.310 1.077 -4.396; H -1.956 0.273 -3.561; H -2.024 -1.087 -2.399; H -2.891 1.791 -0.455; H -3.379 0.111 -0.808; H -3.490 1.368 -2.079; O 1.388 1.402 0.427; C 1.008 2.682 0.828; C 0.519 3.501 -0.366; C 2.213 3.358 1.467; C -0.093 2.585 1.882; O -1.129 1.764 1.373; C -2.132 1.482 2.324; H 0.270 4.526 -0.079; H 1.305 3.533 -1.122; H -0.366 3.046 -0.814; H 1.969 4.357 1.838; H 3.009 3.448 0.727; H 2.585 2.753 2.295; H -0.497 3.572 2.135; H 0.313 2.124 2.792; H -1.693 1.074 3.240; H -2.689 2.393 2.568; H -2.788 0.732 1.892; O -1.441 -1.167 0.850; C -1.027 -2.307 1.544; C -2.038 -3.420 1.305; C -0.923 -2.000 3.038; C 0.330 -2.787 1.022; O 1.230 -1.686 1.064; C 2.508 -1.970 0.518; H -2.127 -3.618 0.236; H -3.015 -3.105 1.675; H -1.757 -4.345 1.815; H -0.648 -2.885 3.617; H -0.173 -1.227 3.217; H -1.886 -1.637 3.398; H 0.234 -3.125 -0.016; H 0.728 -3.600 1.639; H 3.087 -1.050 0.582; H 2.414 -2.270 -0.528; H 2.994 -2.757 1.101"}}, {"species": "In(mmp)2", "name": "bis(1-methoxy-2-methyl-2-propoxo)indium", "formula": "C10H22InO4", "spin": "doublet", "⟨S²⟩_in_ωB97M-V": 0.754, "starts_relaxed": {"by the learned potential": 32, "by DFT, until clearly higher": 3}, "in_PBE0-D3(BJ)": {"bonds_to_the_centre": [{"ligand": "mmp", "count": 1, "binds": "by 2 of its 2 possible donor atoms", "distances_Å": {"In–O": [2.061, 2.462]}, "sum_of_those_bonds'_orders": 0.87, "ligand's_intrinsic_charge_e": -0.4}, {"ligand": "mmp", "count": 1, "binds": "by 2 of its 2 possible donor atoms", "distances_Å": {"In–O": [2.062, 2.415]}, "sum_of_those_bonds'_orders": 0.9, "ligand's_intrinsic_charge_e": -0.41}], "angles_degrees": {"O–In–O": [75, 76, 84, 87, 114, 145]}, "centre's_charge_e": {"intrinsic": 0.8, "Bader": 1.28}, "centre's_intrinsic_spin_population": 0.74, "dipole_moment_D": 1.28, "highest_filled_level_eV": -5.25, "orbital_gap_eV": 2.79, "zero_point_energy_kJ_per_mol": 833.2, "entropy_at_298_K_J_per_mol_K": 603, "strongest_harmonic_infrared_bands_[cm⁻¹,km/mol]": [[988, 123], [1149, 120], [1204, 134], [3032, 127], [3123, 100]], "atoms_Å": "In 0.000 0.000 0.000; O -1.096 1.355 1.101; C -1.220 2.649 0.594; C -1.624 3.568 1.741; C -2.269 2.702 -0.515; C 0.133 3.130 0.067; O 0.601 2.209 -0.906; C 1.940 2.444 -1.295; H -1.716 4.607 1.416; H -0.888 3.512 2.544; H -2.587 3.244 2.138; H -1.967 2.080 -1.360; H -3.215 2.319 -0.130; H -2.425 3.720 -0.879; H 0.057 4.124 -0.387; H 0.849 3.170 0.898; H 2.198 1.697 -2.043; H 2.614 2.336 -0.441; H 2.036 3.444 -1.729; O 1.966 -0.185 0.593; C 2.189 -0.533 1.928; C 1.988 0.686 2.829; C 3.613 -1.055 2.061; C 1.239 -1.669 2.328; O -0.112 -1.356 1.995; C -0.961 -1.053 3.087; H 2.165 0.452 3.883; H 2.688 1.467 2.529; H 0.977 1.085 2.719; H 3.841 -1.360 3.086; H 4.313 -0.270 1.772; H 3.765 -1.906 1.395; H 1.307 -1.895 3.395; H 1.502 -2.564 1.758; H -1.131 -1.953 3.686; H -0.538 -0.266 3.714; H -1.900 -0.695 2.673"}}, {"species": "mmp", "name": "1-methoxy-2-methyl-2-propoxyl radical", "formula": "C5H11O2", "smiles": "COCC(C)(C)[O]", "spin": "doublet", "⟨S²⟩_in_ωB97M-V": 0.755}], "run_times": ["search over shapes, conformers and spins, with the learned potential OrbMol-v2, 3 runs (18 to 55 atoms): 52 to 618 s each on 4 vCPUs (AMD EPYC).", "PBE0-D3(BJ) relaxations and vibrations, in the DFT code (55 atoms): 1,097 s on 32 vCPUs (AMD EPYC).", "single points in four functionals, with PBE0's charges and bond orders, in the DFT code (55 atoms): 375 s on 32 vCPUs (AMD EPYC).", "PBE0-D3(BJ) relaxations and vibrations, in the DFT code (37 atoms): 1,271 s on 16 vCPUs (AMD EPYC).", "single points in four functionals, with PBE0's charges and bond orders, in the DFT code (37 atoms): 275 s on 16 vCPUs (AMD EPYC).", "PBE0-D3(BJ) relaxations and vibrations, in the DFT code (18 atoms): 111 s on 8 vCPUs (AMD EPYC).", "single points in four functionals, with PBE0's charges and bond orders, in the DFT code (18 atoms): 78 s on 8 vCPUs (AMD EPYC).", "PBE0 single points without and with spin–orbit coupling, in the DFT code, 2 runs (37 to 55 atoms): 78 to 245 s each on 16 vCPUs (AMD EPYC).", "PBE0 single points without and with spin–orbit coupling, in the DFT code (18 atoms): 130 s on 4 vCPUs (AMD EPYC).", "PBE0-D3(BJ) single points of the two unrelaxed fragments, in the DFT code (37 atoms): 23 s on 16 vCPUs (AMD EPYC)."]}